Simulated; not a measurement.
{"formula": "Cs2HgCl4", "space_group": "Pnma", "property": "relaxed structure and ground state", "method": {"name": "vdW-DF3-opt2", "program": "VASP 6.6.1", "in_general": "The crystal is relaxed with density functional theory in VASP, a plane-wave PAW code, using vdW-DF3-opt2, a nonlocal van der Waals functional, with spin. DFT starts from a learned potential's guess (PET-MAD or PET-OMat) where that lies near the starting structure, and from the starting structure too where the guess goes far. A few collinear magnetic orders are tried wherever a moment survives, and the relaxation keeps the starting symmetry unless such an order lowers it. All this is at 0 K, for perfectly ordered crystals, without zero-point energy, spin–orbit coupling or a Hubbard U. VASP gives the energies, forces and stresses, and our own optimiser moves the atoms and the cell, with the stress corrected for the finite cutoff."}, "values": {"volume_Å3_per_atom": 34.35, "density_g_per_cm3": 4.2, "formation_energy_eV_per_atom": -1.598, "band_gap_eV": 2.74, "least_direct_gap_eV": 2.74, "magnetic_order": "none"}, "structure": {"cell": {"a": 9.862, "b": 7.435, "c": 13.115}, "sites": [["Cs", "4c", 0.0203, 0.25, 0.17], ["Cs", "4c", 0.3846, 0.25, 0.9152], ["Hg", "4c", 0.2869, 0.25, 0.579], ["Cl", "4c", 0.036, 0.25, 0.9008], ["Cl", "4c", 0.1792, 0.25, 0.4027], ["Cl", "8d", 0.1701, 0.5193, 0.6542]], "relaxed_in": "vdW-DF3-opt2", "starting_structure": "a calculated one from the Materials Project", "before_relaxation": {"space_group": "Pnma", "cell": {"a": 9.948, "b": 7.573, "c": 13.672}, "sites": [["Cs", "4c", 0.0157, 0.25, 0.1773], ["Cs", "4c", 0.3851, 0.25, 0.9252], ["Hg", "4c", 0.2881, 0.25, 0.5756], ["Cl", "4c", 0.0354, 0.25, 0.9144], ["Cl", "4c", 0.1788, 0.25, 0.4069], ["Cl", "8d", 0.1754, 0.5139, 0.6519]]}}, "notes_on_the_results": {"notes": ["Relaxed Cs₂HgCl₄: space group Pnma, 28 atoms in the primitive cell, 34.35 Å³ per atom, 4.20 g/cm³", "Neighbours: Cs1 has 9 Cl at 3.43 to 3.87 Å. Cs2 has 8 Cl at 3.44 to 3.77 Å [3 more Cl at 4.41 to 4.50 Å]. Hg has 4 Cl (1 at 2.47, 2 at 2.51 and 1 at 2.54 Å) [HgCl₄ tetrahedron, angles 100 to 121°]. Cl1 has 1 Hg at 2.47 Å and 4 Cs (1 at 3.44, 1 at 3.53 and 2 at 3.87 Å). Cl2 has 1 Hg at 2.54 Å and 5 Cs at 3.43 to 3.77 Å. Cl3 has 1 Hg at 2.51 Å and 4 Cs at 3.43 to 3.61 Å. The shortest Cs–Hg distance is 3.97 Å.", "Formation energy: −1.598 eV per atom, from bcc Cs (space group Im-3m), bcc Hg (space group Im-3m; vdW-DF3-opt2 puts this form 17 meV per atom lower than α-Hg) and Cl₂ molecules.", "Magnetism: no moments survive from a start with parallel spins.", "Band gap (vdW-DF3-opt2): 2.74 eV, direct, at Γ."]}, "run_times": {"this_calculation": ["The learned potential PET-MAD, first guess at the structure, which DFT may not use (28 atoms): 12 s on 4 vCPUs (AMD EPYC).", "VASP, vdW-DF3-opt2 single point, 2 runs (28 atoms): 3.9 min (8 k-points, spin-polarised, light settings) and 5.6 min (24 k-points) on 32 vCPUs.", "The learned potential PET-OMat, finite-difference Hessian to precondition DFT's relaxation (28 atoms): 12 s on 4 vCPUs (AMD EPYC).", "VASP, vdW-DF3-opt2 relaxation (28 atoms, 8 k-points, 5 steps): 12 min on 32 vCPUs (AMD EPYC).", "VASP, vdW-DF3-opt2 single point with band energies (28 atoms, 12 k-points, bands at 51 k-points): 12 min on 32 vCPUs (AMD EPYC).", "Together these used 18 vCPU-hours."]}}